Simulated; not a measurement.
{"formula": "Li6UO6", "space_group": "R-3m", "property": "effective masses", "method": {"name": "r²SCAN without spin–orbit coupling or phonons, as the bare bands' conductivity masses, averaged over each edge's carriers at 300 K", "program": "The DFT code and BoltzTraP2 26.3.1"}, "notes": ["A carrier's mass is the harmonic mean over directions.", "The distance to the next band is the least at one k-point, among the states within 0.1 eV of the edge.", "A density-of-states mass gives the effective density of states at 300 K, and can lie under the conductivity mass where a band isn't parabolic.", "Values are capped at 50 mₑ. A heavier mass is only rough, and the interpolation's noise can make it far too light.", "In reality an actinide's 5f bands are much changed by spin–orbit coupling and by correlation, which are left out, so the figures for any edge that is made of them are only a rough guide.", "Coordinates of k are in the reciprocal axes of the conventional cell.", "The remaining notes are on the crystal's structure and ground state.", "Where empty 5f levels set the gap, that in r²SCAN can be far narrower than a hybrid functional's, and we haven't tested it against measurement.", "With spin–orbit coupling a gap in r²SCAN is usually too narrow, so it needn't be nearer the real one than the gap without."], "caution": "Some of these results are doubtful; see the notes after them.", "structure": {"cell": {"a": 8.368, "c": 7.353}, "sites": [["Li", "18f", 0.3551, 0, 0], ["U", "3a", 0, 0, 0], ["O", "18h", 0.1241, 0.8759, 0.1456]], "relaxed_in": "r²SCAN", "starting_structure": "a calculated one from the Materials Project"}, "values": {"electron_mass_mₑ": "over 50", "electron_masses_by_direction_mₑ": {"in the ab plane": "over 50", "along c": "over 50"}, "electron_density_of_states_mass_mₑ": 21, "effective_density_of_conduction_states_at_300_K_per_cm3": 2.5e+21, "conduction_bottom_at": "zone-boundary point k = (0, 1, 0.5)", "distance_to_the_next_conduction_band_eV": 0.74, "hole_mass_mₑ": 3.2, "hole_masses_by_direction_mₑ": {"in the ab plane": 4.2, "along c": 2.2}, "hole_density_of_states_mass_mₑ": 15, "effective_density_of_valence_states_at_300_K_per_cm3": 1.4e+21, "valence_top_at": "zone-boundary point k = (0, 1, 0.5)", "distance_to_the_next_valence_band_eV": 0.0}, "ground_state": {"method": "r²SCAN", "program": "dft", "energy_above_hull_meV_per_atom": 0, "magnetic_order": "none"}, "notes_on_the_results": {"notes": ["Electrons, whose edge lies at the zone-boundary point k = (0, 1, 0.5): 63 mₑ in the ab plane and 90 along c, with a harmonic mean of 70. Their density-of-states mass, with all bands and valleys, is 21.4 mₑ. At the edge's own wavevector, the next band lies 0.89 eV higher. Among the states within 0.1 eV of the edge, that vertical distance falls to about 0.74 eV.", "Two bands meet at the valence top."], "on_the_method": {"known_error": "We have no test on bands as narrow as its electrons' and holes', whose masses depend strongly on the functional, and whose real carriers often hop as small polarons."}}, "run_times": {"this_property": ["r²SCAN single point with band energies, 3 runs (13 atoms, 80 k-points): from 6 s (bands at 1 k-point) to 10 s (bands at 102 k-points) on 4 vCPUs (AMD EPYC), summing to 23 s.", "r²SCAN single point with band energies, 4 runs (13 atoms, 80 k-points): from 5 s (bands at 273 k-points) to 10 s (bands at 320 k-points) on 16 vCPUs (AMD EPYC), summing to 33 s.", "BoltzTraP2, band interpolation and Boltzmann transport (13 atoms, 5 bands, 655 irreducible k-points): 34 s on 4 vCPUs (Intel Xeon).", "Together these used 13 vCPU-minutes."]}}